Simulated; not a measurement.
{"formula": "AgUBr6", "space_group": "C2", "property": "magnetic ground state among collinear orders", "method": {"name": "r²SCAN+rVV10", "program": "dft", "known_error": "On compounds of Ce, Yb and the actinides in our tests, it told rightly whether a magnet has a net moment or is an antiferromagnet in 29 of 41, and gave moments to 30 of 43 that have no magnetic order. Its competing phases and elements may have used any of our builds. Put on one zero, their energies agreed within 0.13 meV per atom in nine of ten, but about one magnetic run in fifty ended in another state."}, "notes": ["The moments are spins alone, and a site's is that within a sphere whose radius is about 0.4 of its atom's shortest bond.", "A label such as Br1 counts that element's sites, in the structure's order.", "The values with spin–orbit coupling rest on a further run, with no atom moved and the spins started along c. All the others leave it out. A small change in an actinide's spin doesn't show that the coupling matters little.", "A partly filled 5f shell has several states in r²SCAN, and a calculation can end in one that is up to 0.1 eV per atom above the lowest, with another gap and another ranking of the magnetic orders.", "The moments on uranium are the spins alone, without the orbital moment, which opposes the spin and is usually as large or larger. The real moments on uranium, and their order, may be quite different, or they may vanish.", "r²SCAN puts the filled 5f levels of uranium too high and the empty ones too low, so the real gap may be much wider than r²SCAN's, as it was by 1.5 to 2 eV in our tests of three dioxides.", "With spin–orbit coupling a gap in r²SCAN+rVV10 is usually too narrow, so it needn't be nearer the real one than the gap without."], "caution": "Some of these results are doubtful; see the notes after them.", "structure": {"cell": {"a": 6.801, "b": 11.667, "c": 6.686, "beta": 108.61}, "sites": [["Ag", "2a", 0, 0, 0], ["U", "2b", 0, 0.1505, 0.5], ["Br", "4c", 0.234, 0.3106, 0.753], ["Br", "4c", 0.2426, 0.9849, 0.7433], ["Br", "4c", 0.2377, 0.6562, 0.7292]], "relaxed_in": "r²SCAN+rVV10", "starting_structure": "a calculated one, made by putting other elements into a structure from the Materials Project or the Crystallography Open Database and relaxing it with the learned potential PET-OMat"}, "values": {"magnetic_order": "antiferromagnetic", "kind_of_order_is_decided_in_this_method": false, "net_moment_μB_per_formula_unit": 0.0, "site_moments_μB": {"U": [1.22, -1.22], "Br1": [0.04, -0.04], "Br2": [0.04, -0.04], "Br3": [0.04, -0.04]}, "with_spin_orbit": {"sizes_of_spin_moments_μB": {"U": 1.11}}, "without_it_on_the_same_k_points": {"sizes_of_spin_moments_μB": {"U": 1.22}}, "list_of_orders": [{"order": "the ground state's order (spins opposed in all of the U–U pairs at 6.69 Å, all at 6.75 Å and none at 6.80 Å)", "energy_meV_per_magnetic_atom": -0.4}, {"order": "spins opposed in none of the U–U pairs at 6.69 Å, half at 6.75 Å and all at 6.80 Å", "energy_meV_per_magnetic_atom": -0.4}, {"order": "spins opposed in all of the U–U pairs at 6.69 Å, none at 6.75 Å and none at 6.80 Å", "energy_meV_per_magnetic_atom": -0.4}, {"order": "spins opposed in all of the U–U pairs at 6.69 Å, half at 6.75 Å and all at 6.80 Å", "energy_meV_per_magnetic_atom": -0.2}, {"order": "parallel spins", "energy_meV_per_magnetic_atom": 0}]}, "ground_state": {"method": "r²SCAN+rVV10", "program": "dft", "energy_above_hull_meV_per_atom": 0}, "notes_on_the_results": {"notes": ["By their coarse meshes of k-points, the list's energies can be several meV off.", "The lowest orders that were compared lie within 1 meV per magnetic atom of each other, so in this method the crystal would order only below about 10 K, if at all, unless other pairs of spins couple more strongly.", "The crystal's relaxation moved far from the starting structure.", "The crystal's strongest bonds, judged by their lengths, formed chains before its relaxation, and now form a three-dimensional network.", "The magnetic order is undecided, since the lowest states are too close to rank with confidence. One of them has a net moment of 1.0 μB per formula unit, and the values are for another. Spins are opposed in all of the U–U pairs at 6.69 Å and in all at 6.75 Å. With its spins parallel, the net moment is 1.00 μB per formula unit, which counts the spin outside the spheres too.", "This is the lowest state found from 11 collinear starts. The list's distances and energies, per U, are from rougher runs with fewer k-points, on the structure relaxed from parallel spins. With the full k-points, and relaxed only where that promised a gain, this state lies 0.4 meV per U below parallel spins. Relaxing this order promised next to no gain, so its structure is the one to which the parallel start relaxed. The gap depends on the order: in r²SCAN+rVV10 and on the same k-points, another state, with a net moment of 1.0 μB per formula unit, has a gap that is 0.07 eV narrower. The list leaves out further states, from −0.1 up."]}}